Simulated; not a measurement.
{"formula": "Au6Zn12Sn", "space_group": "R-3m", "property": "plasma frequency and Fermi velocity", "method": {"name": "r²SCAN", "program": "The DFT code and BoltzTraP2 26.3.1", "known_error": "In our tests on 28 metals, its plasma frequencies missed the measured ones by 13% in the median and were mostly too high, most of all in the magnets Fe and FeSn, at 1.7 and 2.6 times the measured."}, "notes": ["BoltzTraP2 interpolated the bands from 4237 irreducible k-points. The sums over the Fermi surface are at 300 K, without spin–orbit coupling. The plasma frequency is Drude's, unscreened. All electrons are taken to have one mean free path λ, which isn't calculated. Correlations that make electrons heavier are left out."], "values": {"plasma_frequency_eV": 5.31, "rms_fermi_velocity_1e5_m_per_s": 8.27, "resistivity_times_mean_free_path_1e-16_ohm_m2": 15.6, "lowest_plasma_frequency_eV": 5.04, "highest_plasma_frequency_eV": 5.83, "resistivity_times_mean_free_path_along_best_axis_1e-16_ohm_m2": 13.3, "resistivity_times_mean_free_path_along_worst_axis_1e-16_ohm_m2": 17.1}, "structure": {"cell": {"a": 11.532, "c": 8.573}, "sites": [["Au", "18h", 0.1344, 0.8656, 0.0762], ["Zn", "18f", 0.3879, 0, 0], ["Zn", "18h", 0.0857, 0.9143, 0.7788], ["Sn", "3b", 0, 0, 0.5]], "relaxed_in": "r²SCAN", "starting_structure": "a calculated one from the Alexandria database"}, "ground_state": {"method": "r²SCAN", "program": "dft", "energy_above_hull_meV_per_atom": 69, "magnetic_order": "none"}, "notes_on_the_results": {"notes": ["The plasma frequency is 5.04 eV in the ab plane and 5.83 along c, with a root mean square of 5.31. On their own k-mesh, these sums have 0.27 states per eV and atom at the Fermi level.", "The resistivity times λ is 17.1 × 10⁻¹⁶ Ω m² in the ab plane and 13.3 along c, with a harmonic mean of 15.6."]}, "run_times": {"this_property": ["r²SCAN single point with band energies, 16 runs (19 atoms, 175 k-points): from 19 s (bands at 200 k-points) to 4.9 min (bands at 848 k-points) on 16 vCPUs, summing to 26 min.", "BoltzTraP2, band interpolation and Boltzmann transport, 5 runs (19 atoms, 7 bands): from 5 s (34 irreducible k-points) to 22 s (1,335 irreducible k-points) on 4 vCPUs (AMD EPYC), summing to 56 s.", "BoltzTraP2, band interpolation and Boltzmann transport (19 atoms, 7 bands, 4,237 irreducible k-points): 71 s on 32 vCPUs (AMD EPYC).", "Together these used 7.5 vCPU-hours."]}}